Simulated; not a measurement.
{"formula": "DyAs", "space_group": "Fm-3m", "property": "a lanthanide's 4f levels, the gap with them, and whether a valence holds", "method": {"name": "r²SCAN+U on the 4f shell, starting from the crystal as relaxed in r²SCAN", "program": "our DFT code", "settings": {"U": 5, "valence": 3}, "run_in": "r²SCAN+U, with Dy³⁺ and U = 5 eV", "in_general": "The crystal is recalculated, unmoved, with U on the 4f electrons, their spins usually parallel, without spin–orbit coupling or multiplets. Gaps are mostly too narrow: at U = 5 eV, EuO gets 0.3 eV in its measured cell, against 0.9 measured (Steeneken, arXiv:1203.6771), and less if relaxed without U. Trivalent ions' 4f levels lie 1.5 to 2.5 eV too low against anions' states, which widens Ce³⁺'s gaps. Our DFT code or VASP gives the states and their weights on the 4f shell, and our own scripts steer the shell to its valence and read the levels from those weights.", "caveats": ["The U of 5 eV was chosen here among published values, partly by the measured gaps of the lanthanides' sesquioxides, which may have included this crystal.", "Our PAW files hold the 4f electrons of Dy in the core, as those of a trivalent ion, so its 4f moments and levels are left out unless a method treats that shell by name."]}, "notes": ["Which orbitals are filled was chosen by a search in PBEsol+U, which doesn't prove that no filling is lower."], "structure": {"cell": {"a": 5.802}, "sites": [["Dy", "4a", 0, 0, 0], ["As", "4b", 0.5, 0.5, 0.5]], "relaxed_in": "r²SCAN", "starting_structure": "a measured one from the Crystallography Open Database"}, "values": {"band_gap_with_the_4f_electrons_by_r²SCAN+U_in_eV": 0, "position_of_the_highest_filled_4f_level_by_r²SCAN+U_in_eV": -4.6, "position_of_the_lowest_empty_4f_level_by_r²SCAN+U_in_eV": 1.9, "whether_the_4f_shell_keeps_its_valence_in_r²SCAN+U": true}, "notes_on_the_results": {"notes": ["4f levels: our DFT code calculated the crystal again in r²SCAN+U, with U − J = 5 eV on Dy's 4f electrons, which are in the valence, without spin–orbit coupling and without moving an atom. It started Dy as Dy³⁺, 4f⁹, with all 4f spins parallel.", "The shell keeps that count. Its empty orbitals take 0.04 electrons more, by mixing with the neighbours' states.", "The highest filled 4f level is centred 4.6 eV below the Fermi level, and the lowest empty one 1.9 eV above the Fermi level.", "Band gap with the 4f electrons: none.", "The spin moment on Dy is 5.03 μB, and the net spin moment 5.01 μB per formula unit. By Hund's rules the free ion has an orbital moment too, which is left out here, and which adds to the spin, for J = 15/2 and gJ = 10.00 μB."]}, "run_times": {"this_calculation": ["Our DFT code, r²SCAN+U ground state, after a search of 4f occupations in PBEsol+U (2 atoms, 7×7×7 k-mesh, spin-polarised): 5 s on 16 vCPUs (AMD EPYC)."]}}